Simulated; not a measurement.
{"formula": "CaPdCuSi2", "space_group": "I-4m2", "property": "plasma frequency and Fermi velocity", "method": {"name": "r²SCAN", "program": "The DFT code and BoltzTraP2 26.3.1", "known_error": "In our tests on 28 metals, its plasma frequencies missed the measured ones by 13% in the median and were mostly too high, most of all in the magnets Fe and FeSn, at 1.7 and 2.6 times the measured."}, "notes": ["BoltzTraP2 interpolated the bands from 556 irreducible k-points. The sums over the Fermi surface are at 300 K, without spin–orbit coupling. The plasma frequency is Drude's, unscreened. All electrons are taken to have one mean free path λ, which isn't calculated. Correlations that make electrons heavier are left out."], "structure": {"cell": {"a": 4.13, "c": 9.83}, "sites": [["Ca", "2a", 0, 0, 0], ["Pd", "2c", 0, 0.5, 0.25], ["Cu", "2d", 0, 0.5, 0.75], ["Si", "4e", 0, 0, 0.3793]], "relaxed_in": "r²SCAN", "starting_structure": "a calculated one, made by putting other elements into a structure from the Materials Project or the Crystallography Open Database and relaxing it with the learned potential PET-OMat"}, "values": {"plasma_frequency_eV": 5.59, "rms_fermi_velocity_1e5_m_per_s": 7.07, "resistivity_times_mean_free_path_1e-16_ohm_m2": 11.8, "lowest_plasma_frequency_eV": 5.32, "highest_plasma_frequency_eV": 6.09, "resistivity_times_mean_free_path_along_best_axis_1e-16_ohm_m2": 10.3, "resistivity_times_mean_free_path_along_worst_axis_1e-16_ohm_m2": 12.7}, "ground_state": {"method": "r²SCAN", "program": "dft", "energy_above_hull_meV_per_atom": 11, "magnetic_order": "none"}, "notes_on_the_results": {"notes": ["The plasma frequency is 5.32 eV in the ab plane and 6.09 along c, with a root mean square of 5.59. On their own k-mesh, these sums have 0.40 states per eV and atom at the Fermi level.", "The resistivity times λ is 12.7 × 10⁻¹⁶ Ω m² in the ab plane and 10.3 along c, with a harmonic mean of 11.8."]}, "run_times": {"this_property": ["r²SCAN single point with band energies, 4 runs (5 atoms, 512 k-points): from 15 s (bands at 89 k-points) to 28 s (bands at 320 k-points) on 4 vCPUs (AMD EPYC), summing to 91 s.", "r²SCAN single point with band energies (5 atoms, 512 k-points, bands at 556 k-points): 9 s on 16 vCPUs (AMD EPYC).", "BoltzTraP2, band interpolation and Boltzmann transport, 3 runs (5 atoms, 4 bands): from 10 s (264 irreducible k-points) to 13 s (556 irreducible k-points) on 4 vCPUs (AMD EPYC), summing to 36 s.", "Together these used 11 vCPU-minutes."]}}